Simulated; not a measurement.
{"material": "amorphous SiO₂/largely crystalline HfO₂ with an oxide layer of 50% Ga and 50% Li", "family": "dipole layers between amorphous silica and largely crystalline hafnia", "design": {"dopant": "Li", "codopant": "Ga", "share": 50}, "added_cations_1e14_per_cm2": {"Ga": 3.63, "Li": 3.63}, "method": "Learned potentials made this structure. NEP89 quenched the two films, and PET-MAD relaxed them, and then, with every mass set to 25 u, melted the middle of the stack at 5000 K, held it at 3200 K for 4.5 ps, cooled it to 1400 K in 9 ps and then to 100 K, and relaxed it. r²SCAN at 500 eV (PAW, Γ point, dipole correction) then relaxed it for up to 12 steps, towards 0.12 eV/Å. Atoms tagged 0 stayed where the potentials put them, and those tagged 2 moved as one body. The undoped stacks' and crystalline oxides' values were calculated beforehand in the DFT code, with the same PAW files. A threshold shift is the vacuum step of a blank, which is the same stack with a layer of HfO₂, less this stack's.", "check_against_measurements": "This method missed its check: for six elements, differences between mean shifts were 0.32 V off, where 0.25 was allowed and predicting no change gives 0.44. That supports a large change's direction, and not its size. The other quantities are unchecked. No measured shift was compared for Ga. No measured shift was compared for Li.", "limits": "There is no silicon channel, gate metal or fixed charge, and the layer was put at the interface by hand. The potentials have no explicit long-range electrostatics. PET-MAD's energies favour large dipoles more than r²SCAN's do, so it probably exaggerates differences between layers. The slab's free faces can set its gap. The melt's height is fixed by an assumed volume for each oxide, which the added thickness mostly repeats.", "note": "This is one small glass. Its step scatters from glass to glass by 0.6 to 1.2 V, depending on the layer, so only the mean of many is a prediction. A state's shares are as the DFT code divides it among the atoms, and another division would give other shares.", "zero_of_the_shifts": "The blank only adds HfO₂ to HfO₂, which should shift nothing, yet its vacuum step lies 0.26 ± 0.05 V from that of the stack with no layer, for an unknown cause. So the zero of these shifts is unsure by about that much, and those from the blank were mostly more negative than the measured ones.", "threshold_shift_of_all_cells_V": {"mean": -0.603, "standard_error": 0.082, "cells": 127, "mean_from_the_stack_with_no_layer": -0.336}, "r2SCAN": {"vacuum_step_hafnia_less_silica_eV": 0.278, "slab_gap_eV": 3.524, "highest_filled_state_shares": {"O": 0.95, "Si": 0.0, "Hf": 0.05, "Li": 0.0, "Ga": 0.0}, "lowest_empty_state_shares": {"O": 0.57, "Si": 0.04, "Hf": 0.2, "Li": 0.03, "Ga": 0.17}, "threshold_shift_V": -1.246, "largest_force_left_eV_per_angstrom": 0.083, "dopants": {"Ga": {"effective_coordination_number": 4.06, "oxygen_bond_angstrom": 1.878, "share_of_its_oxygens_on_Si": 0.12, "share_of_its_oxygens_on_Hf": 0.94}, "Li": {"effective_coordination_number": 3.05, "oxygen_bond_angstrom": 1.949, "share_of_its_oxygens_on_Si": 0.08, "share_of_its_oxygens_on_Hf": 0.92}}, "Si_O_Si_bridges": 47, "oxygens_on_one_Si": 2, "O_O_bonds": 0}, "structure_from_the_learned_potentials": {"cell_angstrom": [10.5, 10.5, 28.0], "elements": "O O O Si O O Si O O Si Si Si O O Si Si O Si O Si O Si Si Si O O Si O Si O O O Si Si O O Si O O Si O O Si O O O O O O O O O O Si O Si Si O O Si O O O O O O O O Si O O O O Hf Hf O O O O O O O O Hf Hf O O Hf O O O Hf O O O O Hf Hf O O O O Hf O Hf O O O Hf O Hf Hf O O O O O Hf Hf Hf O O O Hf Hf O O Hf O Hf O O O Hf O Hf O O O O Hf O Hf O Li Li Li Ga O Ga O O O O Li Ga Ga O O O", "tags": "0110111100111100010000100000110111010111101111010000110011100111100010102121122122212112121111111122221112222122121112211221221112222211211222111111111111111111", "positions_angstrom": [[9.99, 1.163, 5.264], [6.734, 1.311, 10.706], [2.6, 8.189, 16.198], [6.334, 0.602, 7.054], [10.148, 8.241, 9.225], [7.977, 5.243, 12.335], [8.872, 4.021, 12.897], [0.418, 9.333, 11.325], [8.33, 4.993, 7.757], [7.31, 4.896, 9.021], [0.084, 1.68, 9.143], [4.166, 8.478, 9.646], [8.271, 9.628, 10.553], [0.662, 2.713, 10.232], [10.016, 8.405, 7.645], [2.273, 7.023, 6.874], [2.165, 5.665, 5.976], [7.684, 6.576, 11.489], [5.89, 4.426, 8.34], [10.462, 2.546, 6.054], [2.137, 4.033, 8.046], [7.879, 7.685, 5.831], [3.985, 4.283, 11.581], [8.198, 4.75, 6.14], [9.816, 9.944, 7.144], [5.176, 10.099, 6.502], [4.969, 8.501, 6.724], [7.59, 0.715, 6.036], [6.833, 2.829, 11.234], [7.31, 6.233, 9.93], [8.616, 7.689, 7.269], [5.349, 3.373, 11.678], [1.084, 3.864, 11.258], [9.58, 8.682, 10.668], [2.608, 6.528, 8.399], [7.59, 3.703, 10.095], [9.007, 10.452, 5.819], [3.783, 4.635, 10.011], [4.256, 5.622, 12.526], [7.747, 0.444, 9.782], [2.679, 10.474, 11.634], [3.49, 7.952, 6.28], [4.766, 7.099, 12.035], [9.042, 7.436, 11.526], [9.065, 1.326, 9.529], [4.996, 0.522, 12.817], [8.546, 9.016, 5.067], [10.371, 3.998, 12.31], [6.987, 0.029, 8.419], [0.841, 7.789, 6.924], [8.214, 6.169, 5.297], [1.482, 3.083, 5.693], [4.084, 8.424, 12.739], [4.186, 9.934, 11.986], [6.249, 7.796, 5.986], [5.566, 3.624, 6.942], [2.468, 5.132, 9.199], [6.378, 7.259, 12.169], [1.093, 0.426, 9.341], [2.477, 4.132, 6.461], [10.492, 2.224, 7.636], [7.873, 2.751, 12.531], [4.901, 9.625, 10.552], [2.6, 8.916, 9.561], [4.305, 7.12, 10.497], [5.664, 2.043, 7.254], [4.088, 3.887, 6.313], [4.992, 8.235, 8.313], [1.685, 9.925, 10.463], [6.736, 4.058, 5.893], [1.285, 5.198, 10.327], [9.41, 3.754, 5.71], [3.561, 0.442, 20.919], [8.808, 0.485, 18.84], [2.148, 5.699, 21.404], [3.572, 3.097, 14.689], [1.999, 0.462, 17.256], [8.769, 2.2, 22.883], [8.771, 9.196, 22.884], [7.656, 7.718, 17.189], [1.033, 0.45, 21.118], [6.284, 3.951, 21.119], [0.711, 9.2, 22.93], [6.505, 5.594, 17.773], [10.065, 0.449, 22.511], [2.428, 9.283, 19.165], [2.604, 0.658, 14.671], [2.149, 9.199, 21.404], [0.067, 9.546, 15.937], [8.77, 5.701, 22.886], [5.704, 1.317, 15.262], [9.67, 3.452, 16.468], [7.328, 1.838, 18.995], [7.538, 9.187, 19.317], [3.774, 2.576, 17.268], [5.163, 7.528, 17.848], [1.16, 8.895, 17.535], [6.431, 1.708, 17.049], [8.812, 7.444, 20.926], [3.519, 9.197, 22.877], [8.813, 0.445, 20.927], [0.711, 2.2, 22.931], [9.401, 0.621, 15.631], [7.778, 10.353, 16.983], [7.576, 8.686, 15.294], [6.285, 0.452, 21.118], [3.56, 3.946, 20.92], [1.032, 3.949, 21.116], [4.812, 7.449, 22.505], [8.372, 7.176, 14.427], [7.401, 9.2, 21.411], [2.147, 2.2, 21.403], [2.277, 5.607, 19.223], [5.959, 2.2, 22.932], [8.458, 5.046, 16.875], [0.188, 7.103, 17.804], [5.042, 5.088, 18.977], [4.812, 0.448, 22.504], [10.065, 3.949, 22.51], [2.061, 2.089, 16.021], [1.105, 3.812, 16.865], [1.034, 7.448, 21.117], [6.286, 7.451, 21.12], [3.365, 4.063, 18.824], [4.812, 3.949, 22.505], [5.959, 5.699, 22.933], [7.729, 5.968, 19.269], [4.334, 7.273, 16.052], [5.636, 8.622, 15.301], [7.399, 2.2, 21.41], [3.518, 2.197, 22.874], [3.52, 5.7, 22.875], [0.712, 5.698, 22.93], [10.065, 7.448, 22.51], [6.022, 5.841, 15.601], [9.014, 7.535, 18.787], [3.562, 7.445, 20.919], [3.592, 5.422, 16.613], [10.062, 9.36, 18.791], [8.81, 3.948, 20.927], [7.4, 5.7, 21.412], [5.959, 9.202, 22.932], [3.349, 0.528, 18.738], [0.167, 2.092, 15.112], [3.977, 6.832, 19.241], [1.411, 5.68, 17.486], [6.872, 0.97, 13.709], [4.53, 3.969, 15.978], [6.089, 3.7, 16.964], [4.211, 1.346, 14.258], [2.542, 3.601, 11.993], [8.972, 4.274, 14.49], [5.201, 0.077, 17.969], [8.242, 10.264, 14.262], [1.86, 9.49, 14.85], [6.299, 9.057, 17.955], [7.861, 5.641, 15.181], [9.871, 1.644, 17.621], [8.091, 2.215, 15.957], [2.491, 2.24, 19.372]]}, "structure_after_r2SCAN": {"cell_angstrom": [10.5, 10.5, 28.0], "elements": "O O O Si O O Si O O Si Si Si O O Si Si O Si O Si O Si Si Si O O Si O Si O O O Si Si O O Si O O Si O O Si O O O O O O O O O O Si O Si Si O O Si O O O O O O O O Si O O O O Hf Hf O O O O O O O O Hf Hf O O Hf O O O Hf O O O O Hf Hf O O O O Hf O Hf O O O Hf O Hf Hf O O O O O Hf Hf Hf O O O Hf Hf O O Hf O Hf O O O Hf O Hf O O O O Hf O Hf O Li Li Li Ga O Ga O O O O Li Ga Ga O O O", "tags": "0110111100111100010000100000110111010111101111010000110011100111100010102121122122212112121111111122221112222122121112211221221112222211211222111111111111111111", "positions_angstrom": [[9.99, 1.163, 5.264], [6.736, 1.317, 10.698], [2.587, 8.074, 16.506], [6.334, 0.602, 7.054], [10.14, 8.23, 9.221], [8.019, 5.242, 12.354], [8.872, 4.013, 12.963], [0.425, 9.351, 11.3], [8.33, 4.993, 7.757], [7.31, 4.896, 9.021], [0.086, 1.697, 9.156], [4.196, 8.512, 9.67], [8.272, 9.623, 10.549], [0.616, 2.74, 10.257], [10.016, 8.405, 7.645], [2.273, 7.023, 6.874], [2.165, 5.665, 5.976], [7.704, 6.563, 11.508], [5.89, 4.426, 8.34], [10.462, 2.546, 6.054], [2.137, 4.033, 8.046], [7.879, 7.685, 5.831], [3.993, 4.29, 11.584], [8.198, 4.75, 6.14], [9.816, 9.944, 7.144], [5.176, 10.099, 6.502], [4.969, 8.501, 6.724], [7.59, 0.715, 6.036], [6.849, 2.832, 11.243], [7.333, 6.224, 9.942], [8.616, 7.689, 7.269], [5.364, 3.39, 11.666], [1.074, 3.874, 11.295], [9.586, 8.683, 10.671], [2.608, 6.528, 8.399], [7.594, 3.696, 10.082], [9.007, 10.452, 5.819], [3.775, 4.645, 10.013], [4.258, 5.631, 12.517], [7.747, 0.443, 9.787], [2.693, 10.494, 11.644], [3.49, 7.952, 6.28], [4.781, 7.109, 12.048], [9.056, 7.442, 11.539], [9.07, 1.311, 9.514], [4.96, 0.522, 12.939], [8.546, 9.016, 5.067], [10.388, 4.002, 12.384], [6.987, 0.029, 8.419], [0.841, 7.789, 6.924], [8.214, 6.169, 5.297], [1.482, 3.083, 5.693], [4.108, 8.433, 12.749], [4.192, 9.953, 12.039], [6.249, 7.796, 5.986], [5.566, 3.624, 6.942], [2.456, 5.133, 9.208], [6.394, 7.248, 12.171], [1.123, 0.465, 9.352], [2.477, 4.132, 6.461], [10.492, 2.224, 7.636], [7.894, 2.754, 12.519], [4.915, 9.659, 10.591], [2.627, 8.944, 9.563], [4.329, 7.145, 10.503], [5.664, 2.043, 7.254], [4.088, 3.887, 6.313], [4.992, 8.235, 8.313], [1.708, 9.949, 10.47], [6.736, 4.058, 5.893], [1.274, 5.196, 10.336], [9.41, 3.754, 5.71], [3.556, 0.352, 21.206], [8.782, 0.391, 19.123], [2.144, 5.609, 21.691], [3.62, 3.013, 14.943], [2.003, 0.36, 17.496], [8.764, 2.11, 23.171], [8.766, 9.106, 23.172], [7.639, 7.593, 17.457], [1.028, 0.36, 21.406], [6.28, 3.861, 21.406], [0.707, 9.11, 23.218], [6.52, 5.462, 18.06], [10.06, 0.359, 22.798], [2.405, 9.21, 19.445], [2.587, 0.589, 14.875], [2.145, 9.109, 21.692], [0.074, 9.422, 16.213], [8.765, 5.611, 23.173], [5.673, 1.128, 15.501], [9.656, 3.297, 16.693], [7.29, 1.71, 19.245], [7.522, 9.083, 19.596], [3.769, 2.458, 17.529], [5.164, 7.404, 18.122], [1.137, 8.786, 17.842], [6.414, 1.563, 17.295], [8.808, 7.354, 21.214], [3.514, 9.107, 23.164], [8.808, 0.355, 21.215], [0.706, 2.11, 23.219], [9.382, 0.47, 15.891], [7.761, 10.232, 17.26], [7.532, 8.514, 15.56], [6.28, 0.362, 21.406], [3.555, 3.856, 21.208], [1.027, 3.859, 21.403], [4.808, 7.359, 22.793], [8.246, 6.999, 14.649], [7.396, 9.11, 21.699], [2.143, 2.11, 21.691], [2.29, 5.498, 19.5], [5.954, 2.11, 23.219], [8.43, 4.899, 17.048], [0.17, 6.999, 18.116], [5.071, 4.997, 19.283], [4.807, 0.358, 22.792], [10.06, 3.859, 22.797], [2.081, 1.997, 16.272], [1.08, 3.692, 17.08], [1.03, 7.358, 21.405], [6.281, 7.361, 21.408], [3.393, 3.972, 19.095], [4.808, 3.859, 22.792], [5.955, 5.609, 23.22], [7.757, 5.842, 19.53], [4.289, 7.125, 16.359], [5.599, 8.398, 15.512], [7.395, 2.11, 21.698], [3.513, 2.107, 23.162], [3.515, 5.61, 23.163], [0.708, 5.608, 23.218], [10.06, 7.358, 22.797], [5.922, 5.59, 15.826], [8.998, 7.44, 19.086], [3.557, 7.355, 21.206], [3.58, 5.278, 16.95], [10.037, 9.273, 19.056], [8.805, 3.858, 21.215], [7.395, 5.61, 21.7], [5.954, 9.112, 23.219], [3.325, 0.448, 19.01], [0.149, 1.944, 15.373], [4.006, 6.721, 19.553], [1.348, 5.54, 17.803], [6.843, 0.797, 14.005], [4.587, 3.899, 16.224], [6.087, 3.548, 17.294], [4.204, 1.257, 14.465], [2.547, 3.613, 12.0], [8.905, 4.158, 14.57], [5.177, -0.049, 18.234], [8.213, 10.1, 14.537], [1.863, 9.432, 15.222], [6.28, 8.943, 18.245], [7.774, 5.435, 15.375], [9.83, 1.546, 17.88], [8.063, 2.082, 16.166], [2.479, 2.153, 19.644]]}, "run_times": ["melt and quench of 2 cells with the learned potential PET-MAD, 64 runs (160 atoms): 3,092 to 6,317 s each on 4 vCPUs (AMD EPYC, Intel Xeon).", "r²SCAN relaxation, 128 runs (160 atoms): 94 to 675 s each on 16 vCPUs (AMD EPYC, Intel Xeon).", "HSE06 single point, 4 runs (160 atoms): 408 to 799 s each on 16 vCPUs (AMD EPYC, Intel Xeon)."]}